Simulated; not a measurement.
{"formula": "C15H16N4O4", "space_group": "C222_1", "property": "band gap", "method": {"name": "HSE06, without phonons or spin–orbit coupling, but for the values that name the coupling", "program": "dft", "known_error": ""}, "notes": ["HSE06's band edges were sought on its k-mesh, at points where the ground state's bands lie at or near their edges, and where its own levels pointed to a narrower gap. So a place that symmetry doesn't fix is usually taken from those bands, and is only rough.", "Coordinates of k are in the reciprocal axes of the conventional cell."], "values": {"band_gap_eV": 3.24, "gap_type": "indirect", "valence_top_at": "zone-boundary point k = (0.5, 0.5, 0)", "conduction_bottom_at": "Γ", "least_direct_gap_eV": 3.38, "least_direct_gap_at": "near k = (0.55, 0.04, 0)", "band_gap_with_spin_orbit_eV": 3.24}, "structure": {"cell": {"a": 4.522, "b": 11.986, "c": 26.071}, "sites": [["C", "4b", 0, 0.1797, 0.25], ["C", "8c", -0.0186, 0.245, 0.8436], ["C", "8c", 0.0785, 0.2413, 0.4485], ["C", "8c", 0.103, 0.1264, 0.456], ["C", "8c", 0.0603, 0.0527, 0.0736], ["C", "8c", 0.112, 0.2814, 0.0887], ["C", "8c", 0.2202, 0.2912, 0.6193], ["C", "8c", 0.2509, 0.4074, 0.6117], ["H", "8c", 0.0225, 0.4409, 0.8352], ["H", "8c", 0.0035, 0.1541, 0.842], ["H", "8c", 0.045, 0.0368, 0.9321], ["H", "8c", 0.2076, 0.298, 0.4718], ["H", "8c", 0.1449, 0.3277, 0.2817], ["H", "8c", 0.1729, 0.5032, 0.2471], ["H", "8c", 0.2524, 0.0948, 0.4851], ["H", "8c", 0.1297, 0.3703, 0.0955], ["O", "4b", 0, 0.0763, 0.25], ["O", "4b", 0, 0.4542, 0.25], ["O", "8c", 0.1022, 0.4822, 0.6401], ["N", "8c", 0.1354, 0.3086, 0.8137], ["N", "8c", 0.1755, 0.2426, 0.2811]], "relaxed_in": "r²SCAN+rVV10", "starting_structure": "a measured one from the Crystallography Open Database"}, "ground_state": {"method": "r²SCAN+rVV10", "program": "dft", "energy_above_hull_meV_per_atom": 229, "band_gap_eV": 2.51, "magnetic_order": "none"}, "notes_on_the_results": {"notes": ["Spin–orbit coupling doesn't change the gap in r²SCAN on this structure, and so is taken not to change HSE06's.", "The remaining notes are on the crystal's structure and ground state.", "Its volume ends 7% smaller than in the measured structure from which it began. The calculation leaves out thermal and zero-point expansion."]}, "run_times": {"this_property": ["HSE06 single point with band energies (78 atoms, 25 k-points, bands at 7 k-points): 1.8 min on 32 vCPUs (Intel Xeon).", "r²SCAN single point, 2 runs (78 atoms): 21 s (25 k-points) and 47 s (96 k-points) on 16 vCPUs (Intel Xeon).", "r²SCAN single point with band energies, 3 runs (78 atoms, 25 k-points): from 16 s (bands at 10 k-points) to 70 s (bands at 39 k-points) on 16 vCPUs (Intel Xeon), summing to 2.1 min.", "r²SCAN+SOC single point with band energies (78 atoms, 25 k-points, with a search for the band edges over many further k-points): 3.6 min on 16 vCPUs (Intel Xeon).", "Together these used 2.8 vCPU-hours.", "Of these, the runs added for a study of the band edges with spin–orbit coupling (methods run: r²SCAN, r²SCAN+SOC) used 1.8 vCPU-hours.", "A calculation may also rest on runs that weren't added for it."]}}